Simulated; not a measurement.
{"formula": "SrAu2Zn4", "space_group": "P4_2/mnm", "property": "plasma frequency and Fermi velocity", "method": {"name": "r²SCAN", "program": "The DFT code and BoltzTraP2 26.3.1", "known_error": "In our tests on 28 metals, its plasma frequencies missed the measured ones by 13% in the median and were mostly too high, most of all in the magnets Fe and FeSn, at 1.7 and 2.6 times the measured."}, "notes": ["BoltzTraP2 interpolated the bands from 1350 irreducible k-points. The sums over the Fermi surface are at 300 K, without spin–orbit coupling. The plasma frequency is Drude's, unscreened. All electrons are taken to have one mean free path λ, which isn't calculated. Correlations that make electrons heavier are left out."], "structure": {"cell": {"a": 7.834, "c": 4.264}, "sites": [["Sr", "2a", 0, 0, 0], ["Au", "4f", 0.2826, 0.2826, 0], ["Zn", "8i", 0.1469, 0.5902, 0]], "relaxed_in": "r²SCAN", "starting_structure": "a calculated one from the Alexandria database"}, "values": {"plasma_frequency_eV": 5.39, "rms_fermi_velocity_1e5_m_per_s": 8.22, "resistivity_times_mean_free_path_1e-16_ohm_m2": 14.8, "lowest_plasma_frequency_eV": 5.22, "highest_plasma_frequency_eV": 5.73, "resistivity_times_mean_free_path_along_best_axis_1e-16_ohm_m2": 14.1, "resistivity_times_mean_free_path_along_worst_axis_1e-16_ohm_m2": 15.2}, "ground_state": {"method": "r²SCAN", "program": "dft", "energy_above_hull_meV_per_atom": 8, "magnetic_order": "none"}, "notes_on_the_results": {"notes": ["The plasma frequency is 5.22 eV in the ab plane and 5.73 along c, with a root mean square of 5.39. On their own k-mesh, these sums have 0.31 states per eV and atom at the Fermi level.", "The resistivity times λ is 15.2 × 10⁻¹⁶ Ω m² in the ab plane and 14.1 along c, with a harmonic mean of 14.8."]}, "run_times": {"this_property": ["r²SCAN single point with band energies, 10 runs (14 atoms, 225 k-points): from 10 s (bands at 42 k-points) to 33 s (bands at 675 k-points) on 16 vCPUs (AMD EPYC), summing to 3.9 min.", "BoltzTraP2, band interpolation and Boltzmann transport, 5 runs (14 atoms, 8 bands): from 6 s (42 irreducible k-points) to 21 s (1,350 irreducible k-points) on 4 vCPUs (Intel Xeon), summing to 57 s.", "Together these used 66 vCPU-minutes."]}}